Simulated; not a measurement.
{"formula": "C20H10F2N2O2", "space_group": "P-1", "property": "point defect", "of": {"defect": "O vacancy"}, "method": {"name": "r²SCAN+rVV10 supercell at one k-point, searched from several starting structures in PBEsol, corrected for its size, and set against HSE06's band edges", "program": "VASP 6.6.1, with our DFT code for the band edges and the permittivity, and pydefect 0.10.1 for the correction", "known_error": "Seven anion vacancies' levels were 0.6 eV from measured ones on average; formation energies were 0.5 eV off for Schottky and Frenkel pairs, nearly all in halides, and a like calculation of neutral oxygen vacancies was 0.8 eV off."}, "notes": ["Charges from +2 to −2 were calculated, in a supercell of 108 atoms whose images lie 9.4 Å apart. There, at one mean-value k-point, away from Γ, VASP relaxed 13 defect structures with PBEsol, and then, with r²SCAN+rVV10, the best at each charge that the defect held. A relaxation stops, often at its first step in the second functional, once it is predicted to gain under 4 meV more in the first or 8 meV in the second, and that gain is counted. One that runs out of steps may have up to 50 meV left. The size correction (after Kumagai and Oba) uses a static permittivity of 2.7 to 4.6 by axis.", "The remaining notes are on the crystal's structure and ground state.", "In a crystal of molecules, the gap in r²SCAN+rVV10 was typically 35 to 45% narrower than by G₀W₀ in our tests."], "caution": "Some of these results are doubtful; see the notes after them.", "structure": {"cell": {"a": 6.849, "b": 7.443, "c": 8.296, "alpha": 108.5, "beta": 93.32, "gamma": 111.17}, "sites": [["C", "2i", 0.0596, 0.1546, 0.4293], ["C", "2i", 0.1539, 0.9564, 0.5742], ["C", "2i", 0.2147, 0.1098, 0.5039], ["C", "2i", 0.2203, 0.8485, 0.0526], ["C", "2i", 0.2322, 0.9234, 0.9203], ["C", "2i", 0.2595, 0.5975, 0.1671], ["C", "2i", 0.262, 0.6718, 0.029], ["C", "2i", 0.2844, 0.8288, 0.7645], ["C", "2i", 0.3116, 0.5728, 0.873], ["C", "2i", 0.3233, 0.6523, 0.7423], ["H", "2i", 0.106, 0.2756, 0.3756], ["H", "2i", 0.1834, 0.9278, 0.1728], ["H", "2i", 0.3405, 0.4346, 0.8548], ["H", "2i", 0.3829, 0.1936, 0.5095], ["H", "2i", 0.3623, 0.5795, 0.6207], ["O", "2i", 0.316, 0.9148, 0.6409], ["N", "2i", 0.263, 0.5391, 0.2805], ["F", "2i", 0.2003, 0.0967, 0.9431]], "relaxed_in": "r²SCAN+rVV10", "starting_structure": "a measured one from the Crystallography Open Database"}, "values": {"host_band_gap_eV": 3.75, "stable_charges": [0], "transition_levels": [], "formation_energy_with_fermi_level_at_valence_band_top_eV": {"0": -0.3}, "formation_energy_with_fermi_level_in_mid_gap_eV": -0.3, "growth_for_these_energies": {"chemical_potentials_from_elements_at_0_K_eV": {"O": -2.18}, "in_equilibrium_with": ["the phases into which the crystal would decompose, in its place", "elemental C", "solid H₂O from the Materials Project", "solid NH₄HF₂ from the Materials Project", "solid NH₄HCO₃ from the Materials Project", "solid NH₄F from our own calculations"]}}, "ground_state": {"method": "r²SCAN+rVV10", "program": "our DFT code", "energy_above_hull_meV_per_atom": 369, "magnetic_order": "none"}, "notes_on_the_results": {"notes": ["Its formation energy is below zero at every Fermi level, so either the crystal takes up this defect in bulk, or a competing phase that would limit it isn't listed.", "Aligned by the mean electrostatic potential, HSE06's valence-band top lies 0.42 eV below r²SCAN+rVV10's, and its conduction-band bottom 0.39 eV above r²SCAN+rVV10's, whose gap is 2.95 eV with the supercell's settings. Unless it is said below, a deep level stays put while those edges move, so its depth changes by that edge's shift.", "The defect is neutral at every Fermi level, with no level in the gap.", "At a charge of 0, its 2 nearest C (at first 1.37 Å away) move by under 0.05 Å on average, and two C have formed a bond of 1.49 Å.", "By these energies the crystal can't form from F₂, H₂, N₂ and O₂ at 1000 K and 1 bar (−1.09 eV for F, −0.71 eV for H, −1.03 eV for N and −1.10 eV for O), so, of the growths that its competing phases allow, the one that needs the least of those gases is taken, whether or not it is the best. These energies put the crystal 369 meV per atom above its competing phases of other formulas, so it is taken as level with them, which narrows the chemical potentials' range or fixes them.", "No growth is in equilibrium with so unstable a crystal. Its own atoms' chemical potentials are on average 0.37 eV higher than those that are used, and one element's may be many times that, which would shift the formation energies, but not the levels.", "HSE06 often makes so wide a gap too narrow, by a few tenths of an eV or, in the widest, by over 2 eV, so levels may lie further from one edge or both than is given, and one just inside the true gap may be missed. The edges' error also passes into the formation energies of charged states, and of those with a shallow or localised carrier.", "The remaining notes are on the crystal's structure and ground state.", "Its volume ends 7% smaller than in the measured structure from which it began. The calculation leaves out thermal and zero-point expansion."]}, "run_times": {"this_property": ["Our DFT code, r²SCAN single point, 2 runs (36 atoms): 6 s (36 k-points) and 13 s (120 k-points) on 16 vCPUs (AMD EPYC).", "Our DFT code, r²SCAN single point with band energies, 4 runs (36 atoms): from 9 s (60 k-points, bands at 4 k-points) to 16 s (36 k-points, bands at 106 k-points) on 16 vCPUs, summing to 53 s.", "Our DFT code, HSE06 single point with band energies (36 atoms, 36 k-points, bands at 7 k-points): 2.0 min on 32 vCPUs (Intel Xeon).", "Our DFT code, r²SCAN DFPT Γ-point phonons, permittivity and Born charges with their ground state (36 atoms, 36 k-points, further k-points of its own for the field's response): 62 s on 16 vCPUs (Intel Xeon).", "pydefect, finite-size charge corrections, 10 runs: 2 to 3 s each on 4 vCPUs (AMD EPYC), summing to 22 s.", "Its runs, timed or not, include those on the perfect crystal, and any on an element, but not those behind its hull of competing phases."]}}